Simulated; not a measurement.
{"material": "amorphous La₀.₈Mg₀.₂O₁.₄ on Ga₂AsSb", "family": "amorphous insulators on silicon, germanium and other cubic channels", "design": {"channel": "Ga2AsSb", "host": "La", "guest": "Mg", "share": 0.2, "nitrogen": 0}, "what": "one cell of amorphous La₀.₈Mg₀.₂O₁.₄", "formula": "La32Mg8O56", "method": "Quenched from the melt with the learned potential PET-MAD, which also gave the vibrations, and relaxed with its cell in r²SCAN (our DFT code). The gap with vibrations is from one snapshot, so its difference from the gap at rest is noisy. A gap is at Γ. It passes over one filled level for every 20 anions, and up to as many empty ones that are spread over fewer than ten atoms. The optical permittivity is from r²SCAN in VASP.", "check_against_measurements": {"summary": "This method failed its check, against internal photoemission from one group on 12 channels and photoemission from seven groups on silicon. Between channels, a change in the insulator's conduction edge over the channel's valence edge was 0.68 eV off (root mean square), where 0.5 was allowed and predicting no change gives 0.70. A change of insulator was 0.69 eV off for electrons, against 0.64, and 0.87 for holes, against 0.92. Without silica, both were about twice as far off as predicting no change. Against internal photoemission, the conduction edges of insulators other than silica lay 0.5 eV too low on silicon, on average, and 0.5 eV too high on germanium. Barriers for holes were 0.7 eV too high on average, and Al₂O₃'s and HfO₂'s on silicon 0.9 to 2.3 eV too high. Nine of the alloy channels weren't compared, SiGe among them. The channel's gap, which the barrier for electrons subtracts, is unchecked, as are the density, the permittivity and the bonds.", "properties": {}}, "caveats": ["By our own rule, a cell is partly crystallised if its cations' strongest Bragg peak is over half a perfect crystal's. Glassy ones have 0.15 to 0.4 of it, and some lie between.", "The hybrid's gaps of these glasses can miss those of real films by about 2 eV either way. Silica's is 9.9 eV against a measured 8.9 (Afanas'ev and Stesmans, 2000)."], "quench_ps": 14.1, "partly_crystallised": false, "density_g_cm3": 5.435, "optical_permittivity_zz": 3.917, "gap_ev": {"r2scan": 3.722, "hse06": 4.692, "dielectric_dependent_pbe0": 5.467, "dielectric_dependent_pbe0_with_vibrations": 5.334}, "cations": {"La": {"anions_around": 5.906, "median_bond_angstrom": 2.445}, "Mg": {"anions_around": 4.0, "median_bond_angstrom": 1.968}}, "largest_force_left_ev_angstrom": 0.052, "structure_from_learned_potential": {"lattice_angstrom": [[11.859, 0.0, 0.0], [0.0, 11.859, 0.0], [0.0, 0.0, 11.859]], "sites_fractional": [["La", 0.8034, 0.7923, 0.6834], ["O", 0.7172, 0.7089, 0.839], ["La", 0.4767, 0.5255, 0.1815], ["O", 0.7889, 0.4019, 0.0105], ["O", 0.3194, 0.3105, 0.5872], ["O", 0.6383, 0.9011, 0.6544], ["La", 0.1344, 0.259, 0.6684], ["La", 0.5176, 0.8408, 0.2552], ["La", 0.8661, 0.0533, 0.8467], ["La", 0.9623, 0.6595, 0.4382], ["La", 0.2773, 0.7935, 0.056], ["La", 0.8002, 0.3001, 0.6712], ["La", 0.3928, 0.2667, 0.3933], ["O", 0.3069, 0.4699, 0.0652], ["O", 0.6697, 0.0264, 0.9061], ["O", 0.0935, 0.3263, 0.0425], ["Mg", 0.7741, 0.8408, 0.4122], ["O", 0.4631, 0.7961, 0.9414], ["La", 0.9674, 0.3935, 0.9138], ["O", 0.9831, 0.6854, 0.6731], ["O", 0.7648, 0.7049, 0.5096], ["O", 0.0996, 0.4399, 0.7525], ["O", 0.9671, 0.2174, 0.815], ["O", 0.8477, 0.4763, 0.7702], ["Mg", 0.6383, 0.2015, 0.2481], ["O", 0.5535, 0.1617, 0.3814], ["La", 0.3646, 0.5109, 0.5765], ["Mg", 0.7582, 0.3924, 0.1749], ["O", 0.637, 0.3274, 0.807], ["La", 0.3373, 0.0154, 0.5741], ["O", 0.5972, 0.3476, 0.1644], ["O", 0.1677, 0.1017, 0.0667], ["O", 0.3684, 0.6934, 0.2069], ["O", 0.8688, 0.7812, 0.2963], ["O", 0.045, 0.3395, 0.2685], ["La", 0.7656, 0.6649, 0.1706], ["O", 0.3269, 0.226, 0.2173], ["O", 0.3857, 0.9403, 0.1425], ["O", 0.9387, 0.4847, 0.5231], ["Mg", 0.3641, 0.8102, 0.8155], ["La", 0.2438, 0.5215, 0.8746], ["O", 0.4627, 0.2017, 0.9444], ["Mg", 0.7259, 0.985, 0.068], ["O", 0.3137, 0.9524, 0.8866], ["La", 0.6446, 0.2465, 0.9945], ["O", 0.2484, 0.1117, 0.4357], ["O", 0.8431, 0.9607, 0.4991], ["La", 0.4399, 0.2717, 0.7547], ["O", 0.0373, 0.0537, 0.2845], ["O", 0.1581, 0.0216, 0.6587], ["La", 0.9052, 0.3386, 0.3997], ["O", 0.8952, 0.7497, 0.0563], ["O", 0.3978, 0.4664, 0.7707], ["O", 0.1772, 0.8541, 0.2168], ["O", 0.6142, 0.5946, 0.0385], ["O", 0.5993, 0.6545, 0.2928], ["O", 0.0872, 0.8315, 0.4744], ["La", 0.0242, 0.0294, 0.484], ["O", 0.8825, 0.0348, 0.0514], ["O", 0.8041, 0.5025, 0.2894], ["O", 0.6537, 0.8419, 0.1012], ["O", 0.3822, 0.875, 0.4167], ["La", 0.9977, 0.7285, 0.9037], ["O", 0.5006, 0.1038, 0.6563], ["La", 0.1512, 0.7874, 0.6536], ["La", 0.6763, 0.5179, 0.8636], ["La", 0.1495, 0.0312, 0.8785], ["O", 0.6251, 0.9026, 0.4075], ["La", 0.2857, 0.2622, 0.0335], ["Mg", 0.9777, 0.5234, 0.6747], ["O", 0.7512, 0.1138, 0.6953], ["La", 0.9905, 0.8833, 0.168], ["O", 0.2462, 0.2167, 0.8256], ["La", 0.1247, 0.4838, 0.169], ["La", 0.5235, 0.7888, 0.5489], ["Mg", 0.6178, 0.032, 0.7488], ["O", 0.4526, 0.4588, 0.388], ["La", 0.2458, 0.0428, 0.2508], ["O", 0.804, 0.2457, 0.2378], ["O", 0.0708, 0.5586, 0.9853], ["O", 0.5377, 0.5993, 0.5814], ["O", 0.9558, 0.8979, 0.7863], ["O", 0.6181, 0.0954, 0.1234], ["O", 0.7191, 0.3387, 0.5056], ["La", 0.2408, 0.7372, 0.3634], ["O", 0.9714, 0.2176, 0.551], ["O", 0.2288, 0.7118, 0.8424], ["O", 0.2264, 0.6413, 0.5438], ["La", 0.6568, 0.5255, 0.4438], ["La", 0.6708, 0.0685, 0.5079], ["La", 0.4781, 0.002, 0.9895], ["O", 0.0896, 0.6239, 0.2964], ["Mg", 0.6146, 0.7499, 0.9673], ["O", 0.3616, 0.8334, 0.6572], ["O", 0.0999, 0.8635, 0.9931], ["La", 0.9882, 0.1881, 0.1506]]}, "structure_after_r2scan": {"lattice_angstrom": [[11.753, -0.094, 0.028], [-0.094, 12.042, 0.059], [0.028, 0.059, 11.951]], "sites_fractional": [["La", 0.8051, 0.7944, 0.6812], ["O", 0.7215, 0.7083, 0.8404], ["La", 0.4746, 0.5241, 0.1822], ["O", 0.7918, 0.4023, 0.0132], ["O", 0.3184, 0.3033, 0.5851], ["O", 0.6368, 0.9026, 0.6541], ["La", 0.13, 0.2587, 0.6702], ["La", 0.52, 0.8383, 0.2549], ["La", 0.8654, 0.0548, 0.84], ["La", 0.9634, 0.6588, 0.4383], ["La", 0.2773, 0.7925, 0.0566], ["La", 0.793, 0.3042, 0.6745], ["La", 0.3959, 0.2616, 0.3914], ["O", 0.3083, 0.467, 0.0651], ["O", 0.6678, 0.0271, 0.9042], ["O", 0.0906, 0.325, 0.0441], ["Mg", 0.7768, 0.8381, 0.4131], ["O", 0.4648, 0.8008, 0.9418], ["La", 0.9702, 0.3937, 0.9128], ["O", 0.9838, 0.6852, 0.6775], ["O", 0.765, 0.7028, 0.5098], ["O", 0.1029, 0.4419, 0.7525], ["O", 0.9574, 0.224, 0.8084], ["O", 0.849, 0.4762, 0.7719], ["Mg", 0.6388, 0.2003, 0.2474], ["O", 0.559, 0.1597, 0.3844], ["La", 0.3582, 0.5041, 0.5722], ["Mg", 0.7592, 0.3923, 0.1773], ["O", 0.6348, 0.3317, 0.8087], ["La", 0.3364, 0.0188, 0.5762], ["O", 0.5965, 0.3461, 0.1645], ["O", 0.1679, 0.1008, 0.0674], ["O", 0.3642, 0.6892, 0.2043], ["O", 0.8702, 0.7822, 0.2952], ["O", 0.0454, 0.3407, 0.2689], ["La", 0.7657, 0.6655, 0.173], ["O", 0.3291, 0.22, 0.2177], ["O", 0.3866, 0.9369, 0.1443], ["O", 0.9482, 0.4864, 0.5241], ["Mg", 0.3651, 0.8159, 0.8173], ["La", 0.2469, 0.5241, 0.8744], ["O", 0.4614, 0.2017, 0.9461], ["Mg", 0.7267, 0.9879, 0.0647], ["O", 0.3156, 0.9562, 0.8844], ["La", 0.6445, 0.248, 0.9956], ["O", 0.2506, 0.1049, 0.4312], ["O", 0.8457, 0.9534, 0.506], ["La", 0.4364, 0.2701, 0.7564], ["O", 0.0348, 0.0508, 0.2844], ["O", 0.156, 0.0329, 0.6588], ["La", 0.9066, 0.3434, 0.4027], ["O", 0.8961, 0.7462, 0.0562], ["O", 0.3925, 0.4617, 0.7651], ["O", 0.173, 0.8507, 0.2149], ["O", 0.6133, 0.5969, 0.0408], ["O", 0.597, 0.6546, 0.2925], ["O", 0.0913, 0.8318, 0.4759], ["La", 0.0272, 0.0291, 0.4841], ["O", 0.8842, 0.0402, 0.0455], ["O", 0.8028, 0.5036, 0.2894], ["O", 0.6566, 0.8442, 0.1011], ["O", 0.3849, 0.8687, 0.4166], ["La", 0.997, 0.7278, 0.9026], ["O", 0.497, 0.1055, 0.6598], ["La", 0.1553, 0.7843, 0.6514], ["La", 0.6811, 0.5198, 0.87], ["La", 0.1496, 0.0303, 0.8803], ["O", 0.6278, 0.9005, 0.4063], ["La", 0.2844, 0.2615, 0.0358], ["Mg", 0.9798, 0.5251, 0.6759], ["O", 0.7475, 0.1165, 0.6931], ["La", 0.988, 0.8859, 0.1619], ["O", 0.2419, 0.2178, 0.8284], ["La", 0.1242, 0.484, 0.1679], ["La", 0.5186, 0.7883, 0.5495], ["Mg", 0.614, 0.0313, 0.748], ["O", 0.4466, 0.4548, 0.3848], ["La", 0.2445, 0.0395, 0.2484], ["O", 0.8053, 0.2477, 0.2416], ["O", 0.0719, 0.5585, 0.9847], ["O", 0.5282, 0.6, 0.5744], ["O", 0.9538, 0.8981, 0.7861], ["O", 0.6215, 0.0966, 0.1227], ["O", 0.7204, 0.3504, 0.5075], ["La", 0.2406, 0.7376, 0.361], ["O", 0.9714, 0.215, 0.545], ["O", 0.231, 0.7126, 0.8424], ["O", 0.232, 0.6442, 0.5439], ["La", 0.6535, 0.5283, 0.4427], ["La", 0.6754, 0.0623, 0.5081], ["La", 0.4782, 0.0037, 0.992], ["O", 0.0922, 0.6148, 0.3017], ["Mg", 0.6165, 0.7516, 0.9682], ["O", 0.3619, 0.8403, 0.66], ["O", 0.1, 0.8631, 0.9905], ["La", 0.9866, 0.189, 0.1553]]}, "run_times": ["r²SCAN and HSE06 on the channel's crystal in our DFT code (8 atoms): 91 s on 16 vCPUs (AMD EPYC).", "melt, quench and vibrations of the glass with PET-MAD, 6 runs (96 atoms): 672 to 782 s each on 4 vCPUs (Intel Xeon).", "r²SCAN relaxation of the glass in our DFT code, 6 runs (96 atoms): 94 to 1,003 s each on 16 vCPUs (AMD EPYC).", "levels of the glass in our DFT code, once with HSE06 and twice with dielectric-dependent PBE0, 6 runs (96 atoms): 298 to 543 s each on 16 vCPUs (AMD EPYC, Intel Xeon).", "melt and quench of the insulator on the channel with PET-MAD, 10 runs (232 atoms): 856 to 1,447 s each on 16 vCPUs (AMD EPYC, Intel Xeon).", "r²SCAN relaxation of the stack in our DFT code, 10 runs (232 atoms): 321 to 669 s each on 16 vCPUs (Intel Xeon)."]}